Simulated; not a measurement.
{"formula": "TbB2C2", "space_group": "P4/mbm", "property": "orbital make-up of the electronic states", "method": {"name": "r²SCAN, with Löwdin's projections of the states", "program": "our DFT code", "known_error": "In our tests on 61 crystals, our DFT code and VASP agreed within 0.05 eV on a centre and 1 point on a share nine times in ten, but another choice of orbitals often changes a share by 10 to 60% of itself, and typically moves a centre by 0.1 eV, or by 0.3 for an early metal's d and 0.7 for a metal's p."}, "notes": ["Our DFT code projects the states on free atoms' orbitals, made orthogonal by Löwdin's method, and our own script averages over energy, so counts and shares are approximate.", "A shell's centre is the mean energy of the middle 80% of its filled states, over all its element's atoms, and its marks are the means around their 10% and 90% points. Its count includes its share of the bonds, so a formally empty shell has one too.", "Energies are from the Fermi level, and states are counted down to −17 eV. A shell may have gaps between its marks, so its centre is a mean and needn't be a level. Weight in a distant band can pull a mark far out, and the centre too.", "Densities of states are of both spins, and are converged to about 5%, except beside narrow peaks and in dips. Those at the Fermi level are averaged over about 0.1 eV, so beside a steep edge they take in its tail.", "The rest of the states lies in shells that aren't named, such as most elements' outer s, or in no orbital, as between the atoms. Most metals' empty p shells aren't projected on, so their neighbours' counts and shares take in part of that weight.", "The d shell of Tb is wide enough to take in part of the neighbours' states, so its weight in the filled states and at the Fermi level can be too high.", "The remaining notes are on the crystal's structure and ground state.", "Tb is calculated as trivalent, with its 4f electrons held in the core, so their moment and levels are left out. Its PAW file is pslibrary's, regenerated with an added f projector that was set by agreement with VASP."], "values": {"filled_shells": {"Tb 5d": {"electrons_per_atom": 1.8, "centre_eV": -4.67, "lower_mark_eV": null, "upper_mark_eV": -0.5}, "B 2p": {"electrons_per_atom": 2.3, "centre_eV": null, "lower_mark_eV": null, "upper_mark_eV": -2.5}, "C 2p": {"electrons_per_atom": 3.4, "centre_eV": -5.53, "lower_mark_eV": -10.2, "upper_mark_eV": -2.6}}, "states_at_the_fermi_level_per_eV_per_atom": 0.18, "mean_states_per_eV_per_atom_in_ranges_from_the_fermi_level": {"−1.5 to 0 eV": 0.1, "−0.3 to 0 eV": 0.15, "0 to 0.3 eV": 0.18, "0 to 1.5 eV": 0.16}, "shares_at_the_fermi_level_percent": {"Tb 5d": 57, "B 2p": 22, "C 2p": 15, "the rest": 6}, "states_at_the_fermi_level_per_eV_per_atom_of_its_element": {"Tb 5d": 0.51, "B 2p": 0.096, "C 2p": 0.065}}, "structure": {"cell": {"a": 5.339, "c": 3.598}, "sites": [["Tb", "2a", 0, 0, 0], ["B", "4h", 0.1366, 0.6366, 0.5], ["C", "4h", 0.3381, 0.8381, 0.5]], "relaxed_in": "r²SCAN", "starting_structure": "a measured one from the Crystallography Open Database"}, "ground_state": {"method": "r²SCAN", "program": "our DFT code", "energy_above_hull_meV_per_atom": 0, "magnetic_order_without_4f_moments": "none"}, "notes_on_the_results": {"notes": ["Part of B 2p lies far down, among the s bands, which pull its lower mark down to −14.2 eV, and can pull its centre too, which comes out at −7.20 eV, so neither is given as a value.", "Part of Tb 5d lies far down, among the s bands, which pull its lower mark down to −13.0 eV, so that isn't given as a value.", "Within 1.5 eV of the Fermi level the density of states, per eV and atom and averaged over about 0.1 eV, is highest (0.20) at +0.60 eV. It stays above half of that from −0.83 to +0.93 eV. Within 1.5 eV of the Fermi level it is lowest (0.057) at −1.40 eV."]}, "run_times": {"this_property": ["Our DFT code, r²SCAN single point with density of states (10 atoms, 490 k-points, 2,592-point k-mesh for the density of states): 8 s on 16 vCPUs (AMD EPYC)."]}}